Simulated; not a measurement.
{"material": "amorphous SiO₂/largely crystalline HfO₂ with an oxide layer of 50% Ta and 50% V", "family": "dipole layers between amorphous silica and largely crystalline hafnia", "design": {"dopant": "Ta", "codopant": "V", "share": 50}, "added_cations_1e14_per_cm2": {"Ta": 3.63, "V": 3.63}, "method": "Learned potentials made this structure. NEP89 quenched the two films, and PET-MAD relaxed them, and then, with every mass set to 25 u, melted the middle of the stack at 5000 K, held it at 3200 K for 4.5 ps, cooled it to 1400 K in 9 ps and then to 100 K, and relaxed it. r²SCAN at 500 eV (PAW, Γ point, dipole correction) then relaxed it for up to 12 steps, towards 0.12 eV/Å. Atoms tagged 0 stayed where the potentials put them, and those tagged 2 moved as one body. The undoped stacks' and crystalline oxides' values were calculated beforehand in the DFT code, with the same PAW files. A threshold shift is the vacuum step of a blank, which is the same stack with a layer of HfO₂, less this stack's.", "check_against_measurements": "This method missed its check: for six elements, differences between mean shifts were 0.32 V off, where 0.25 was allowed and predicting no change gives 0.44. That supports a large change's direction, and not its size. The other quantities are unchecked. No measured shift was compared for V.", "limits": "There is no silicon channel, gate metal or fixed charge, and the layer was put at the interface by hand. The potentials have no explicit long-range electrostatics. PET-MAD's energies favour large dipoles more than r²SCAN's do, so it probably exaggerates differences between layers. The slab's free faces can set its gap. The melt's height is fixed by an assumed volume for each oxide, which the added thickness mostly repeats.", "note": "This is one small glass. Its step scatters from glass to glass by 0.6 to 1.2 V, depending on the layer, so only the mean of many is a prediction. A state's shares are as the DFT code divides it among the atoms, and another division would give other shares.", "zero_of_the_shifts": "The blank only adds HfO₂ to HfO₂, which should shift nothing, yet its vacuum step lies 0.26 ± 0.05 V from that of the stack with no layer, for an unknown cause. So the zero of these shifts is unsure by about that much, and those from the blank were mostly more negative than the measured ones.", "threshold_shift_of_all_cells_V": {"mean": -0.324, "standard_error": 0.056, "cells": 124, "mean_from_the_stack_with_no_layer": -0.07}, "left_out_of_the_mean_because": "the gap was under 0.2 eV", "r2SCAN": {"vacuum_step_hafnia_less_silica_eV": -3.063, "slab_gap_eV": 0.029, "highest_filled_state_shares": {"O": 0.95, "Si": 0.05, "Hf": 0.0, "V": 0.0, "Ta": 0.0}, "lowest_empty_state_shares": {"O": 0.25, "Si": 0.0, "Hf": 0.04, "V": 0.69, "Ta": 0.02}, "threshold_shift_V": 2.009, "largest_force_left_eV_per_angstrom": 0.106, "dopants": {"Ta": {"effective_coordination_number": 4.69, "oxygen_bond_angstrom": 1.921, "share_of_its_oxygens_on_Si": 0.06, "share_of_its_oxygens_on_Hf": 0.62}, "V": {"effective_coordination_number": 3.71, "oxygen_bond_angstrom": 1.707, "share_of_its_oxygens_on_Si": 0.07, "share_of_its_oxygens_on_Hf": 0.5}}, "Si_O_Si_bridges": 46, "oxygens_on_one_Si": 4, "O_O_bonds": 0}, "structure_from_the_learned_potentials": {"cell_angstrom": [10.5, 10.5, 30.0], "elements": "O Si O O O Si Si Si Si O O Si O O Si O O Si O O O Si O O O O O Si Si Si O O O O O Si O Si O Si O O O Si Si O O O Si Si O O Si O Si O O O O O O Si O O Si O O O O O O Si Hf O O Hf O Hf O Hf O O Hf O Hf O O O O O Hf Hf Hf O O Hf O O O Hf O Hf O Hf O O O O Hf Hf Hf Hf O Hf O O O Hf O O O O O Hf O Hf O O O O Hf O O O O Hf O O O O O Hf O O O O V O O O O O Ta O V Ta V O O O V O Ta O O O O O O Ta O O", "tags": "0001011010000111101011011110001101000101110000011001111010000110010101112222112111222211111122212211222211112211122221122121221111122111212222111111111111111111111111111111", "positions_angstrom": [[9.705, 2.914, 5.318], [5.353, 4.503, 6.728], [2.316, 9.972, 5.842], [6.487, 3.113, 10.092], [0.91, 6.389, 7.658], [1.024, 4.67, 12.972], [5.3, 0.033, 11.898], [0.956, 6.766, 6.059], [1.828, 7.118, 11.618], [6.154, 0.969, 7.924], [7.594, 1.298, 5.756], [10.492, 2.656, 8.468], [0.578, 3.699, 7.372], [7.736, 8.451, 10.45], [5.013, 3.38, 9.53], [1.552, 7.316, 10.035], [2.268, 10.161, 10.203], [9.18, 1.547, 6.094], [5.383, 10.41, 10.282], [6.654, 5.392, 6.349], [2.119, 3.925, 12.031], [2.256, 10.048, 11.823], [1.204, 1.643, 8.846], [0.966, 0.394, 12.371], [8.16, 5.315, 14.806], [5.882, 1.392, 12.643], [10.251, 3.73, 12.772], [7.882, 5.614, 7.355], [3.874, 9.891, 6.379], [2.011, 6.292, 8.844], [0.775, 6.204, 12.469], [6.821, 6.058, 10.327], [5.508, 2.968, 6.212], [3.226, 6.265, 11.653], [10.183, 0.298, 5.745], [0.75, 9.684, 6.308], [4.953, 0.424, 5.676], [8.052, 7.028, 9.691], [9.308, 1.839, 7.693], [3.023, 4.778, 11.021], [10.174, 10.392, 10.169], [4.411, 4.066, 10.853], [0.666, 5.363, 5.236], [6.073, 1.426, 6.358], [3.725, 6.947, 6.541], [9.153, 5.271, 6.51], [5.13, 4.514, 8.35], [2.281, 4.867, 9.561], [9.466, 3.191, 11.457], [10.303, 4.247, 6.051], [4.221, 5.457, 6.084], [10.055, 3.235, 9.929], [1.011, 0.084, 9.253], [9.022, 9.624, 12.44], [7.331, 4.518, 10.151], [3.804, 10.355, 7.943], [9.146, 1.648, 11.844], [2.442, 7.147, 5.605], [4.506, 8.368, 6.304], [0.769, 9.697, 7.941], [0.193, 8.203, 5.842], [7.714, 8.725, 12.034], [6.285, 9.379, 12.448], [7.91, 7.113, 8.005], [4.909, 0.551, 8.893], [1.98, 8.538, 12.335], [7.689, 4.542, 8.576], [4.231, 2.015, 9.222], [3.37, 6.848, 8.138], [3.734, 10.468, 12.342], [9.433, 6.376, 10.073], [9.952, 0.259, 11.73], [0.892, 6.52, 24.326], [0.884, 2.518, 22.758], [0.892, 5.043, 22.942], [4.39, 1.266, 24.338], [4.53, 2.502, 16.463], [2.576, 10.197, 19.42], [2.641, 5.37, 24.758], [0.761, 2.474, 20.623], [6.064, 1.05, 20.822], [7.784, 3.325, 18.637], [6.139, 3.929, 23.232], [6.142, 0.118, 24.764], [0.888, 1.263, 24.337], [7.888, 10.297, 22.943], [7.938, 8.887, 19.171], [2.675, 3.728, 21.04], [0.886, 9.082, 19.246], [9.654, 4.716, 16.869], [3.029, 4.899, 19.404], [4.398, 2.218, 20.615], [7.89, 6.519, 24.328], [4.386, 7.767, 22.75], [0.89, 10.298, 22.936], [7.96, 2.287, 20.613], [2.638, 2.56, 24.712], [7.885, 2.519, 22.752], [9.795, 9.958, 17.306], [9.566, 10.182, 19.387], [6.142, 7.809, 24.706], [7.889, 1.268, 24.336], [4.391, 10.294, 22.949], [2.64, 3.928, 23.236], [9.572, 3.561, 21.1], [4.285, 8.982, 19.171], [5.916, 10.299, 17.353], [9.376, 7.756, 15.349], [6.14, 9.181, 23.234], [9.639, 9.184, 23.222], [6.239, 10.09, 19.356], [3.019, 3.91, 15.536], [4.435, 3.531, 19.03], [4.39, 6.514, 24.333], [2.634, 7.812, 24.703], [9.632, 2.564, 24.714], [7.886, 7.769, 22.743], [0.754, 7.593, 20.628], [2.642, 8.963, 21.14], [9.641, 5.374, 24.756], [4.389, 5.043, 22.943], [8.209, 4.17, 11.453], [9.64, 7.814, 24.693], [4.266, 7.67, 20.671], [4.386, 2.515, 22.753], [2.638, 9.18, 23.228], [6.607, 4.737, 17.021], [7.892, 0.855, 19.148], [9.717, 6.446, 20.818], [6.118, 8.657, 21.031], [8.068, 7.528, 20.67], [9.641, 0.12, 24.754], [6.14, 5.368, 24.756], [9.626, 8.99, 21.105], [0.781, 1.162, 18.773], [6.188, 4.744, 19.171], [2.635, 0.117, 24.757], [7.328, 6.221, 19.458], [7.889, 5.046, 22.94], [0.892, 7.768, 22.739], [6.137, 2.56, 24.707], [9.638, 3.931, 23.237], [6.289, 3.623, 20.949], [0.923, 4.033, 19.166], [7.803, 7.393, 13.019], [0.343, 0.047, 15.146], [0.579, 5.085, 17.814], [2.55, 10.491, 17.189], [4.774, 6.296, 17.878], [4.754, 5.765, 20.292], [4.408, 5.451, 15.41], [2.448, 6.579, 20.294], [5.55, 2.021, 14.384], [4.185, 3.181, 14.02], [9.455, 9.537, 15.634], [4.366, 0.691, 16.903], [5.569, 6.027, 16.45], [4.289, 0.976, 18.914], [9.536, 2.085, 16.734], [2.548, 1.212, 20.755], [7.98, 6.908, 14.672], [9.748, 1.118, 20.83], [0.734, 1.027, 16.769], [4.788, 0.429, 15.006], [1.758, 2.426, 16.186], [0.424, 6.558, 18.447], [7.109, 2.657, 15.362], [8.082, 10.176, 15.192], [1.573, 4.662, 14.49], [8.235, 3.412, 16.761], [6.557, 7.295, 15.695], [2.31, 4.996, 17.312]]}, "structure_after_r2SCAN": {"cell_angstrom": [10.5, 10.5, 30.0], "elements": "O Si O O O Si Si Si Si O O Si O O Si O O Si O O O Si O O O O O Si Si Si O O O O O Si O Si O Si O O O Si Si O O O Si Si O O Si O Si O O O O O O Si O O Si O O O O O O Si Hf O O Hf O Hf O Hf O O Hf O Hf O O O O O Hf Hf Hf O O Hf O O O Hf O Hf O Hf O O O O Hf Hf Hf Hf O Hf O O O Hf O O O O O Hf O Hf O O O O Hf O O O O Hf O O O O O Hf O O O O V O O O O O Ta O V Ta V O O O V O Ta O O O O O O Ta O O", "tags": "0001011010000111101011011110001101000101110000011001111010000110010101112222112111222211111122212211222211112211122221122121221111122111212222111111111111111111111111111111", "positions_angstrom": [[9.705, 2.914, 5.318], [5.353, 4.503, 6.728], [2.316, 9.972, 5.842], [6.468, 3.145, 10.117], [0.91, 6.389, 7.658], [0.967, 4.638, 12.977], [5.175, 0.052, 11.922], [0.956, 6.766, 6.059], [1.759, 7.097, 11.62], [6.154, 0.969, 7.924], [7.594, 1.298, 5.756], [10.492, 2.656, 8.468], [0.578, 3.699, 7.372], [7.539, 8.534, 10.37], [4.996, 3.39, 9.533], [1.525, 7.3, 10.037], [2.194, 10.139, 10.216], [9.18, 1.547, 6.094], [5.317, 10.446, 10.318], [6.654, 5.392, 6.349], [2.107, 3.926, 12.073], [2.145, 10.023, 11.827], [1.204, 1.643, 8.846], [0.849, 0.371, 12.362], [8.002, 5.338, 14.597], [5.689, 1.413, 12.718], [10.219, 3.675, 12.757], [7.882, 5.614, 7.355], [3.874, 9.891, 6.379], [2.011, 6.292, 8.844], [0.728, 6.169, 12.485], [6.775, 6.084, 10.291], [5.508, 2.968, 6.212], [3.17, 6.261, 11.68], [10.183, 0.298, 5.745], [0.75, 9.684, 6.308], [4.953, 0.424, 5.676], [7.979, 7.101, 9.681], [9.308, 1.839, 7.693], [2.993, 4.775, 11.039], [10.107, 10.424, 10.127], [4.376, 4.06, 10.86], [0.666, 5.363, 5.236], [6.073, 1.426, 6.358], [3.725, 6.947, 6.541], [9.153, 5.271, 6.51], [5.13, 4.514, 8.35], [2.26, 4.868, 9.577], [9.423, 3.199, 11.428], [10.303, 4.247, 6.051], [4.221, 5.457, 6.084], [10.058, 3.245, 9.925], [0.97, 0.089, 9.244], [8.897, 9.654, 12.376], [7.305, 4.554, 10.138], [3.804, 10.355, 7.943], [9.046, 1.664, 11.796], [2.442, 7.147, 5.605], [4.506, 8.368, 6.304], [0.769, 9.697, 7.941], [0.193, 8.203, 5.842], [7.586, 8.779, 11.952], [6.185, 9.42, 12.475], [7.91, 7.113, 8.005], [4.909, 0.551, 8.893], [1.885, 8.517, 12.349], [7.689, 4.542, 8.576], [4.231, 2.019, 9.217], [3.37, 6.848, 8.138], [3.616, 10.454, 12.361], [9.368, 6.574, 10.189], [9.851, 0.277, 11.68], [0.482, 6.427, 24.356], [0.473, 2.425, 22.788], [0.482, 4.95, 22.972], [3.98, 1.173, 24.368], [4.331, 2.451, 16.565], [2.18, 10.142, 19.449], [2.231, 5.276, 24.788], [0.366, 2.384, 20.631], [5.681, 0.946, 20.88], [7.365, 3.216, 18.686], [5.729, 3.836, 23.262], [5.732, 0.025, 24.795], [0.478, 1.17, 24.368], [7.478, 10.204, 22.974], [7.549, 8.765, 19.175], [2.261, 3.624, 21.11], [0.499, 9.007, 19.262], [9.279, 4.681, 16.874], [2.569, 4.801, 19.498], [4.035, 2.149, 20.636], [7.48, 6.426, 24.359], [3.976, 7.674, 22.781], [0.48, 10.205, 22.967], [7.545, 2.208, 20.632], [2.228, 2.467, 24.743], [7.475, 2.426, 22.783], [9.486, 9.91, 17.287], [9.169, 10.089, 19.366], [5.732, 7.716, 24.736], [7.479, 1.175, 24.367], [3.981, 10.201, 22.98], [2.23, 3.834, 23.267], [9.171, 3.466, 21.136], [3.87, 8.9, 19.208], [5.539, 10.182, 17.383], [9.224, 7.774, 15.268], [5.729, 9.088, 23.264], [9.229, 9.091, 23.253], [5.841, 9.993, 19.389], [2.818, 3.928, 15.656], [4.001, 3.477, 19.06], [3.98, 6.421, 24.363], [2.223, 7.719, 24.734], [9.222, 2.47, 24.744], [7.475, 7.676, 22.774], [0.366, 7.524, 20.655], [2.231, 8.895, 21.168], [9.231, 5.281, 24.786], [3.979, 4.95, 22.973], [8.219, 4.24, 11.422], [9.23, 7.721, 24.724], [3.848, 7.597, 20.698], [3.976, 2.422, 22.783], [2.228, 9.087, 23.259], [6.394, 4.74, 17.0], [7.478, 0.752, 19.17], [9.337, 6.388, 20.898], [5.715, 8.564, 21.059], [7.683, 7.444, 20.714], [9.231, 0.026, 24.784], [5.73, 5.275, 24.787], [9.226, 8.931, 21.125], [0.462, 1.067, 18.821], [5.782, 4.696, 19.095], [2.225, 0.024, 24.787], [7.004, 5.984, 19.679], [7.479, 4.953, 22.971], [0.482, 7.675, 22.77], [5.727, 2.467, 24.738], [9.228, 3.838, 23.267], [5.838, 3.532, 20.957], [0.554, 3.908, 19.152], [7.696, 7.405, 12.867], [0.086, 0.1, 15.163], [0.231, 5.043, 17.814], [2.216, 10.429, 17.226], [4.837, 6.539, 17.833], [4.33, 5.737, 20.157], [4.154, 5.496, 15.509], [2.046, 6.452, 20.497], [5.292, 1.981, 14.458], [3.976, 3.194, 14.131], [9.217, 9.526, 15.588], [4.035, 0.638, 16.932], [5.449, 6.1, 16.377], [3.947, 0.895, 18.964], [9.285, 2.048, 16.868], [2.173, 1.134, 20.798], [7.841, 6.921, 14.512], [9.345, 1.04, 20.798], [0.468, 1.015, 16.808], [4.453, 0.401, 15.043], [1.542, 2.407, 16.302], [0.081, 6.476, 18.545], [6.876, 2.588, 15.424], [7.832, 10.135, 15.131], [1.422, 4.621, 14.537], [7.925, 3.323, 16.853], [6.392, 7.306, 15.498], [2.028, 4.987, 17.407]]}, "run_times": ["melt and quench of 2 cells with the learned potential PET-MAD, 64 runs (172 atoms): 1,992 to 7,139 s each on 4 vCPUs (AMD EPYC, Intel Xeon).", "r²SCAN relaxation, 128 runs (172 atoms): 123 to 1,000 s each on 16 vCPUs (AMD EPYC, Intel Xeon).", "HSE06 single point, 4 runs (172 atoms): 624 to 1,039 s each on 16 vCPUs (AMD EPYC, Intel Xeon)."]}